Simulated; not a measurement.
{"series": "Rh(EtCp)(cod)* + O* → Rh(cyclo[CCH2CH2CHCHCH2CH2CH])(EtCp)* + OH* (EtCp is ethylcyclopentadienyl, C7H9) (cod is 1,5-cyclooctadiene, C8H12) on Rh(211)", "what_changes": "the layer that covers the face", "about": "These values are gathered from the members' own records, and the series may have further members that aren't given here. A pair of members is compared in the methods that have both. The methods disagree on it if two put it in opposite orders, each by more than any stated margin, and it's otherwise too close to tell if one is within that margin. Signs are counted likewise. A percentage is null where the mean size is within the margin. Agreement between methods doesn't show that they're right.", "quantities": [{"quantity": "the top above the reactants, in eV", "methods_and_checks": ["Plane-wave PAW DFT. rev-vdW-DF2 made the structures and vibrations, from starts that learned potentials proposed, and r²SCAN+rVV10, optB88-vdW and RPBE are single points on those structures. optB88-vdW is close kin to rev-vdW-DF2, so their agreement shows little. RPBE has no dispersion, so it binds large fragments too weakly, to the slab and to each other. A star marks what is adsorbed. Energies are electronic, with no zero-point energy unless they say so. PET-MAD ran with D3 dispersion. A covered cell keeps its whole layer, and no barrier to getting through that is counted. Against 15 barriers of small molecules on Ru, Rh, Ir and NiAl, derived from measurements (three are those of functionals that match molecular beams, one of them RPBE), the mean absolute error was 0.41 eV (46% of the mean size) in rev-vdW-DF2, 0.50 (55%) in r²SCAN+rVV10, 0.35 (39%) in optB88-vdW and 0.16 (18%) in RPBE. On average rev-vdW-DF2 put the 7 from the gas 0.56 eV (77%) too low, the 5 splittings on the surface 0.29 eV (31%) too low and the 3 recombinations 0.28 eV (22%) too high. In rev-vdW-DF2, 29 differences between them of over 0.2 eV (0.87 on average) were 58% off, and 86% had the right sign. So rev-vdW-DF2 missed our pass mark (0.2 eV and 25%, with differences under 50% off and 85% right in sign). RPBE met it. Trends between faces are barely tested. No measured case had a halogen, a precursor or a large ligand, or was on Mo or a silicide. That check is of clean faces. Among spectators only two values were checked, water's binding among O on Ru and CO's barrier to burning among O on Rh (with 0.44 of a layer, against the measured 0.5), and the mean absolute error was 0.18 eV (20% of the mean size) in rev-vdW-DF2, 0.33 (37%) in r²SCAN+rVV10, 0.18 (21%) in optB88-vdW and 0.27 (30%) in RPBE. These are too few for a pass."], "members": [{"member": "none", "rev-vdW-DF2": 0.8, "r²SCAN+rVV10": 0.83, "optB88-vdW": 0.87, "RPBE": 1.03}, {"member": "O*, 14 in the cell, or 7.9 a nm²", "note": "Its own record lists doubts. ", "rev-vdW-DF2": 1.71, "r²SCAN+rVV10": 1.63, "optB88-vdW": 1.73, "RPBE": 2.06}], "agreement": {"margin": 0.05, "all methods but RPBE": {"on_each_member's_sign": {"agree": 2, "disagree": 0}, "on_each_pair's_order": {"agree": 1, "disagree": 0}}, "all methods": {"on_each_member's_sign": {"agree": 2, "disagree": 0}, "on_each_pair's_order": {"agree": 1, "disagree": 0}}, "r²SCAN+rVV10 against rev-vdW-DF2": {"on_each_member's_sign": {"agree": 2, "disagree": 0}, "on_each_pair's_order": {"agree": 1, "disagree": 0}, "mean_difference": -0.025, "mean_absolute_difference_as_percent_of_the_mean_size": 4.4, "mean_absolute_difference_in_changes_between_members_as_percent_of_their_mean_size": 12.1}, "optB88-vdW against rev-vdW-DF2": {"on_each_member's_sign": {"agree": 2, "disagree": 0}, "on_each_pair's_order": {"agree": 1, "disagree": 0}, "mean_difference": 0.045, "mean_absolute_difference_as_percent_of_the_mean_size": 3.6, "mean_absolute_difference_in_changes_between_members_as_percent_of_their_mean_size": 5.5}, "RPBE against rev-vdW-DF2": {"on_each_member's_sign": {"agree": 2, "disagree": 0}, "on_each_pair's_order": {"agree": 1, "disagree": 0}, "mean_difference": 0.29, "mean_absolute_difference_as_percent_of_the_mean_size": 23.1, "mean_absolute_difference_in_changes_between_members_as_percent_of_their_mean_size": 13.2}}}]}